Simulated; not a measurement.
{"formula": "MgInSn2", "space_group": "Cmcm", "property": "orbital make-up of the electronic states", "method": {"name": "r²SCAN, with Löwdin's projections of the states", "program": "our DFT code", "known_error": "In our tests on 61 crystals, our DFT code and VASP agreed within 0.05 eV on a centre and 1 point on a share nine times in ten, but another choice of orbitals often changes a share by 10 to 60% of itself, and typically moves a centre by 0.1 eV, or by 0.3 for an early metal's d and 0.7 for a metal's p."}, "notes": ["Our DFT code projects the states on free atoms' orbitals, made orthogonal by Löwdin's method, and our own script averages over energy, so counts and shares are approximate.", "A shell's centre is the mean energy of the middle 80% of its filled states, over all its element's atoms, and its marks are the means around their 10% and 90% points. Its count includes its share of the bonds, so a formally empty shell has one too.", "Energies are from the Fermi level, and states are counted down to −17 eV. A shell may have gaps between its marks, so its centre is a mean and needn't be a level. Weight in a distant band can pull a mark far out, and the centre too.", "Densities of states are of both spins, and are converged to about 5%, except beside narrow peaks and in dips. Those at the Fermi level are averaged over about 0.1 eV, so beside a steep edge they take in its tail.", "The rest of the states lies in shells that aren't named, such as most elements' outer s, or in no orbital, as between the atoms. Most metals' empty p shells aren't projected on, so their neighbours' counts and shares take in part of that weight.", "These states are calculated without spin–orbit coupling, which would split In 5p and Sn 5p.", "The remaining notes are on the crystal's structure and ground state.", "r²SCAN puts grey tin, the reference for Sn, about 0.1 eV per atom too far below white tin, the metal (against the real difference in Mehl et al., arXiv:2010.07168). So a metal's formation energy can be about 0.1 eV too high for each Sn atom, as our fit to measured intermetallics also finds, with a wide scatter. That changes its energy above the hull only where elemental Sn is a competing phase."], "caution": "The crystal's structure or ground state is in some doubt; see the notes after the results.", "structure": {"cell": {"a": 4.291, "b": 11.049, "c": 8.97}, "sites": [["Mg", "4c", 0, 0.1824, 0.25], ["In", "4c", 0, 0.909, 0.25], ["Sn", "8f", 0, 0.3572, 0.5131]], "relaxed_in": "r²SCAN", "starting_structure": "a calculated one from the Alexandria database"}, "values": {"filled_shells": {"In 5s": {"electrons_per_atom": 1.6, "centre_eV": -4.6, "lower_mark_eV": -8.0, "upper_mark_eV": -1.2}, "In 5p": {"electrons_per_atom": 1.8, "centre_eV": -3.32, "lower_mark_eV": -8.7, "upper_mark_eV": -0.5}, "Sn 5s": {"electrons_per_atom": 1.6, "centre_eV": -6.87, "lower_mark_eV": -9.6, "upper_mark_eV": -2.2}, "Sn 5p": {"electrons_per_atom": 2.7, "centre_eV": -2.86, "lower_mark_eV": -7.1, "upper_mark_eV": -0.6}}, "states_at_the_fermi_level_per_eV_per_atom": 0.42, "mean_states_per_eV_per_atom_in_ranges_from_the_fermi_level": {"−1.5 to 0 eV": 0.44, "−0.3 to 0 eV": 0.39, "0 to 0.3 eV": 0.43, "0 to 1.5 eV": 0.47}, "shares_at_the_fermi_level_percent": {"Sn 5p": 52, "In 5p": 22, "Sn 5s": 10, "In 5s": 8, "the rest": 9}, "states_at_the_fermi_level_per_eV_per_atom_of_its_element": {"In 5s": 0.13, "In 5p": 0.37, "Sn 5s": 0.082, "Sn 5p": 0.44}}, "ground_state": {"method": "r²SCAN", "program": "our DFT code", "energy_above_hull_meV_per_atom": 140, "magnetic_order": "none"}, "notes_on_the_results": {"notes": ["Within 1.5 eV of the Fermi level the density of states, per eV and atom and averaged over about 0.1 eV, is highest (0.55) at +1.45 eV. Within 1.5 eV of the Fermi level it is lowest (0.38) at −0.15 eV.", "The remaining notes are on the crystal's structure and ground state.", "The crystal's relaxation moved far from the starting structure.", "Another structure of this formula, one from Alexandria in space group Cmmm, lies 23 meV per atom below the crystal."]}, "run_times": {"this_property": ["Our DFT code, r²SCAN single point with density of states (8 atoms, 324 k-points, 2,312-point k-mesh for the density of states): 25 s on 16 vCPUs (Intel Xeon)."]}}